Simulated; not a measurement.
{"material": "amorphous Ga₇Se₉₃", "nominal_atomic_percent": {"Ga": 7.0, "Se": 93.0}, "how_its_cells_were_made": "A learned potential (a NEP) cooled 6 melts of about 101 atoms (starting temperature 1200 K) at 0.7 K/ps, under 0.3 GPa, and another, PET-MAD, annealed them. VASP, in r²SCAN+rVV10 without spin, then relaxed each glass's atoms and volume at 0 K. The melts were cooled under a load, which was chosen to bring six trial glasses near their measured densities. So fast a quench leaves more disorder than a real glass has, and the composition may really crystallise or unmix.", "cells": 6, "density": {"method": "The volume that VASP's r²SCAN+rVV10 gave after the learned potential's quench.", "known_error": "It was about 4% under the measured density in 32 chalcogenide glasses and films.", "g_per_cm3": 4.28}, "thermal_conductivity": {"method": "Calculated by the harmonic theory of Allen and Feldman, in r²SCAN+rVV10 without spin, by our plane-wave PAW DFT code. That relaxed each cell's atoms again at its volume, to 0.003 eV/Å, and found its force constants by perturbation theory, at 420 eV and Γ. They were interpolated to 4×4×4 wavevectors, with the long-ranged forces of the Born charges. Those forces are left out in cells 1, 2, 3, 5 and 6, where the filled and empty levels at that k-point, which may be a defect's, lie within 0.5 eV, and the levels there are smeared by 0.05 eV. A mode's diffusivity sums its couplings to the others by the heat flux, and we gave that sum's delta function a Gaussian's standard deviation of 0.32 to 0.36 meV, which is four spacings of the lower half of the modes. The modes have Bose–Einstein statistics, and the structure is frozen at every temperature. Anharmonicity, the long free paths of sound waves, any electrons' heat and a film's interfaces are left out.", "known_error": "It usually reads low, and it failed its check on changes. For about 35 chalcogenide glasses and films at room temperature, it gave a median of about 0.75 of the measured value, and 0.6 to 1.15 for eight in ten. Most bulk selenides read about 0.7, as did Ge₂Sb₂Te₅, the best-measured film, while one laboratory's films and two Te-rich glasses mostly read high. It followed the changes among bulk Ge–Ga–Se glasses, but among like tellurides it did worse than assuming none. Other temperatures are unchecked, and many such glasses soften or crystallise below 600 K.", "numerical_tests": "In tests on about ten chalcogenide cells, another k-point moved the value at 300 K by up to 4%, and the recommended 500 eV by about 1% at most. Leaving out the Born charges' forces lowered it by 2 to 6%. VASP's force constants, with our own sum, gave 7% more in one cell. Twice the atoms moved GeSe₂'s by −1 ± 3%.", "at_300_k_w_per_m_k": 0.14, "its_standard_error_over_the_cells": 0.002, "by_cell_at_300_k_w_per_m_k": {"1": 0.14, "2": 0.13, "3": 0.142, "4": 0.147, "5": 0.138, "6": 0.143}, "thermal_diffusivity_at_300_k_mm2_per_s": 0.108, "by_temperature_w_per_m_k": {"100 K": 0.129, "150 K": 0.135, "200 K": 0.138, "250 K": 0.139, "300 K": 0.14, "400 K": 0.141, "500 K": 0.141, "600 K": 0.141}}, "minimum_thermal_conductivity": {"method": "Cahill and Pohl's formula, for comparison, with the speeds of sound from Voigt's averages of VASP's r²SCAN+rVV10 elastic constants. For those a learned potential proposed how the ions follow a strain.", "known_error": "It reads high. For about 35 chalcogenides, the value at 300 K was a median 1.3 times the measured one, and 1.1 to 2.1 for eight in ten. Such cells' Young's moduli average about 14% under the measured ones, so the speeds are probably a little low.", "longitudinal_and_transverse_speeds_km_per_s": [2.05, 1.1], "at_300_k_w_per_m_k": 0.24, "at_high_temperature_w_per_m_k": 0.24}, "thermodynamics": {"method": "Our harmonic sums over the same r²SCAN+rVV10 modes of our DFT code, at constant volume.", "known_error": "They weren't checked against measurements. They leave out anharmonicity, expansion, the glass transition and the configurational entropy.", "heat_capacity_j_per_g_k": {"100 K": 0.23, "150 K": 0.269, "200 K": 0.288, "250 K": 0.298, "300 K": 0.304, "400 K": 0.31, "500 K": 0.313, "600 K": 0.315}, "vibrational_entropy_at_300_k_j_per_k_and_mole_of_atoms": 44.0, "zero_point_energy_mev_per_atom": 24.6}, "vibrations": {"method": "Our sums over the same harmonic r²SCAN+rVV10 modes and Allen–Feldman diffusivities of our DFT code, with the cells pooled. A participation ratio is 1 where all atoms share a mode's energy equally.", "known_error": "They weren't checked against measurements. In four cells of various glasses, VASP's wavenumbers agreed within about 5 cm⁻¹ (root mean square). So small a cell describes the lowest band poorly, and overstates a localised mode's participation ratio.", "columns": ["per cent of the modes", "their mean diffusivity in mm²/s", "per cent of the conductivity at 300 K", "their mean participation ratio at Γ", "per cent of the infrared intensity at Γ, by the Born charges of cell 4"], "by_wavenumber_per_cm": {"0 to 20": [3.8, 0.377, 13.8, 0.4, 0.4], "20 to 40": [11.4, 0.244, 27.1, 0.47, 1.8], "40 to 60": [12.5, 0.181, 22.0, 0.48, 2.8], "60 to 80": [10.6, 0.131, 13.4, 0.44, 4.1], "80 to 100": [9.1, 0.105, 9.2, 0.4, 5.6], "100 to 120": [8.7, 0.077, 6.4, 0.34, 5.1], "120 to 140": [6.6, 0.037, 2.3, 0.24, 5.3], "140 to 160": [1.1, 0.008, 0.1, 0.07, 3.2], "160 to 180": [1.6, 0.008, 0.1, 0.07, 11.2], "180 to 200": [2.4, 0.009, 0.2, 0.08, 3.8], "200 to 220": [5.6, 0.021, 1.1, 0.16, 7.8], "220 to 240": [7.0, 0.028, 1.7, 0.18, 17.7], "240 to 260": [9.2, 0.021, 1.6, 0.17, 15.3], "260 to 280": [8.9, 0.013, 1.0, 0.12, 10.2], "280 to 300": [1.2, 0.002, 0.0, 0.04, 5.9], "300 to 320": [0.2, 0.0, 0.0, 0.03, 0.0]}}, "run_times": ["r²SCAN+rVV10 relaxation, perturbation theory and Allen–Feldman sums in our DFT code, 5 runs (98 to 104 atoms): 4,047 to 4,394 s each on 16 vCPUs (AMD EPYC, Intel Xeon).", "r²SCAN+rVV10 relaxation, perturbation theory with a field and Allen–Feldman sums in our DFT code (98 atoms): 3,765 s on 16 vCPUs (AMD EPYC)."]}